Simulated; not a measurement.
{"material": "amorphous SiO₂/largely crystalline HfO₂ with an oxide layer of 50% Ca and 50% Sm", "family": "dipole layers between amorphous silica and largely crystalline hafnia", "design": {"dopant": "Sm", "codopant": "Ca", "share": 50}, "added_cations_1e14_per_cm2": {"Ca": 3.63, "Sm": 3.63}, "method": "Learned potentials made this structure. NEP89 quenched the two films, and PET-MAD relaxed them, and then, with every mass set to 25 u, melted the middle of the stack at 5000 K, held it at 3200 K for 4.5 ps, cooled it to 1400 K in 9 ps and then to 100 K, and relaxed it. r²SCAN in our DFT code at 500 eV (PAW, Γ point, dipole correction) then relaxed it for up to 12 steps, towards 0.12 eV/Å. Atoms tagged 0 stayed where the potentials put them, and those tagged 2 moved as one body. The undoped stacks' and crystalline oxides' values were calculated beforehand in our DFT code, with the same PAW files. A threshold shift is the vacuum step of a blank, which is the same stack with a layer of HfO₂, less this stack's. The learned potential is poor for open 4f shells, so it melted Y in place of Sm, and only the DFT relaxation tells the two apart. There Sm is trivalent, with its 4f electrons held in the core, so their levels are left out of the gap.", "check_against_measurements": "This method missed its check: for six elements, differences between mean shifts were 0.32 V off, where 0.25 was allowed and predicting no change gives 0.44. That supports a large change's direction, and not its size. The other quantities are unchecked. No measured shift was compared for Ca. No measured shift was compared for Sm.", "limits": "There is no silicon channel, gate metal or fixed charge, and the layer was put at the interface by hand. The potentials have no explicit long-range electrostatics. PET-MAD's energies favour large dipoles more than r²SCAN's do, so it probably exaggerates differences between layers. The slab's free faces can set its gap. The melt's height is fixed by an assumed volume for each oxide, which the added thickness mostly repeats.", "note": "This is one small glass. Its step scatters from glass to glass by 0.6 to 1.2 V, depending on the layer, so only the mean of many is a prediction. A state's shares are as our DFT code divides it among the atoms, and another division would give other shares.", "caution": "Some of these results are doubtful; see the notes after them.", "zero_of_the_shifts": "The blank only adds HfO₂ to HfO₂, which should shift nothing, yet its vacuum step lies 0.26 ± 0.05 V from that of the stack with no layer, for an unknown cause. So the zero of these shifts is unsure by about that much, and those from the blank were mostly more negative than the measured ones.", "threshold_shift_of_all_cells_V": {"mean": -0.645, "standard_error": 0.078, "cells": 128, "mean_from_the_stack_with_no_layer": -0.38}, "r2SCAN": {"vacuum_step_hafnia_less_silica_eV": -0.345, "slab_gap_eV": 4.362, "highest_filled_state_shares": {"Si": 0.0, "O": 0.95, "Hf": 0.04, "Ca": 0.0, "Sm": 0.0}, "lowest_empty_state_shares": {"Si": 0.12, "O": 0.64, "Hf": 0.08, "Ca": 0.07, "Sm": 0.08}, "threshold_shift_V": -1.572, "largest_force_left_eV_per_angstrom": 1.053, "dopants": {"Ca": {"effective_coordination_number": 4.35, "oxygen_bond_angstrom": 2.317, "share_of_its_oxygens_on_Si": 0.53, "share_of_its_oxygens_on_Hf": 0.63}, "Sm": {"effective_coordination_number": 5.29, "oxygen_bond_angstrom": 2.303, "share_of_its_oxygens_on_Si": 0.24, "share_of_its_oxygens_on_Hf": 0.81}}, "Si_O_Si_bridges": 42, "oxygens_on_one_Si": 12, "O_O_bonds": 0}, "structure_from_the_learned_potentials": {"cell_angstrom": [10.5, 10.5, 29.0], "elements": "Si Si O O Si O Si O O O O O Si O O O Si O O O O Si O O Si O O O O O Si O O O O O O Si O O Si O O O Si O O O O O O Si O Si O O O Si O Si Si O Si Si Si Si Si O Si O Si O O O O Hf O Hf O O Hf O O Hf Hf Hf O Hf Hf O Hf O O O O O O O O Hf Hf O O O Hf Hf O Hf O O O O O Hf O O Hf Hf O O O Hf O O O O O Hf O O O Hf Hf O O O O Hf Hf Hf O O O O O O Ca O Ca O O Ca Sm O Sm Ca O O Sm O O Sm", "tags": "111011001010100101001111001110011000111011100111001000000111101000000110222122221111121121111222212122212212221121122211112111211122212211212121111111111111111111", "positions_angstrom": [[0.076, 8.896, 13.59], [10.245, 3.197, 11.979], [9.785, 7.819, 9.928], [8.092, 8.083, 7.825], [0.116, 2.519, 9.11], [1.219, 2.924, 12.617], [3.524, 4.917, 7.851], [3.116, 3.634, 6.906], [3.335, 0.179, 10.914], [4.098, 6.416, 5.359], [4.376, 4.883, 11.976], [0.769, 2.7, 5.93], [4.374, 0.338, 9.593], [2.774, 8.664, 6.329], [2.64, 6.227, 7.492], [7.616, 1.634, 9.822], [5.498, 5.743, 5.991], [0.543, 4.623, 15.017], [1.29, 6.825, 5.403], [4.812, 10.078, 5.923], [4.115, 7.676, 14.932], [3.977, 5.725, 10.559], [1.843, 7.291, 19.614], [2.888, 6.811, 10.905], [6.309, 0.128, 6.117], [5.06, 5.32, 7.498], [6.482, 8.956, 14.343], [7.122, 0.166, 19.719], [3.436, 4.644, 9.439], [6.863, 2.955, 7.56], [2.055, 2.389, 6.886], [5.023, 1.772, 9.166], [4.931, 0.967, 12.88], [10.346, 6.828, 7.744], [1.585, 2.335, 8.444], [8.13, 5.674, 8.838], [8.645, 6.129, 14.826], [8.844, 0.959, 10.654], [6.991, 4.959, 11.374], [6.619, 6.899, 5.935], [9.5, 4.764, 14.493], [10.14, 1.045, 9.65], [7.512, 7.461, 10.806], [3.594, 10.123, 8.358], [2.75, 7.057, 6.098], [0.008, 3.535, 10.38], [5.41, 6.284, 9.919], [8.546, 9.928, 11.058], [6.418, 1.572, 5.358], [9.166, 7.465, 5.503], [9.22, 1.896, 11.942], [3.431, 10.082, 6.752], [10.021, 4.987, 5.993], [7.791, 7.989, 6.218], [2.642, 0.963, 6.388], [6.151, 4.342, 5.384], [6.517, 0.387, 7.702], [5.261, 8.066, 13.846], [9.63, 7.98, 12.518], [4.759, 10.253, 11.893], [5.912, 5.176, 12.616], [9.66, 3.036, 7.913], [7.0, 6.039, 10.158], [9.029, 7.041, 8.664], [10.364, 6.546, 6.133], [6.956, 3.012, 5.927], [6.589, 1.735, 8.588], [8.534, 3.008, 5.531], [9.867, 3.431, 6.338], [5.848, 6.698, 13.149], [8.826, 8.332, 11.178], [7.341, 9.453, 5.665], [6.018, 7.326, 23.636], [8.41, 9.075, 21.629], [3.21, 0.325, 23.583], [5.567, 7.484, 18.096], [5.689, 2.076, 21.825], [9.827, 0.322, 22.114], [6.017, 0.326, 23.636], [3.161, 9.076, 21.626], [0.433, 7.388, 18.159], [9.363, 3.68, 19.978], [1.846, 6.734, 16.831], [3.308, 1.466, 16.215], [7.014, 4.98, 15.793], [7.162, 9.075, 23.213], [1.723, 1.943, 17.43], [5.407, 3.781, 18.147], [4.576, 7.325, 22.109], [4.285, 9.08, 17.897], [2.963, 9.158, 19.481], [9.602, 9.513, 14.695], [4.448, 8.856, 12.613], [5.689, 5.575, 21.824], [3.16, 2.076, 21.627], [0.768, 0.322, 23.639], [3.16, 5.578, 21.627], [2.505, 10.402, 15.313], [8.458, 3.826, 23.588], [5.652, 0.356, 18.293], [1.914, 5.572, 23.214], [6.018, 3.826, 23.638], [0.438, 9.074, 21.826], [4.389, 0.214, 19.941], [7.163, 5.574, 23.214], [1.913, 2.073, 23.214], [8.578, 3.699, 15.342], [7.162, 2.074, 23.214], [0.768, 3.823, 23.642], [3.209, 3.825, 23.582], [7.029, 7.35, 19.426], [4.348, 7.422, 19.962], [8.41, 2.076, 21.63], [2.449, 8.332, 15.804], [7.134, 4.763, 17.865], [3.21, 7.326, 23.585], [9.826, 7.323, 22.114], [4.577, 3.826, 22.11], [6.614, 2.242, 18.594], [5.47, 3.681, 16.168], [1.847, 4.056, 19.18], [3.062, 5.655, 19.545], [0.438, 5.573, 21.827], [4.319, 3.85, 19.994], [1.838, 0.415, 19.636], [9.662, 7.462, 19.966], [0.437, 2.074, 21.829], [2.715, 2.241, 19.502], [4.118, 2.071, 18.094], [9.4, 1.925, 17.813], [0.77, 7.323, 23.639], [1.915, 9.072, 23.213], [9.826, 3.823, 22.115], [6.483, 6.845, 16.369], [8.459, 7.326, 23.589], [8.459, 0.324, 23.587], [3.153, 2.686, 14.663], [8.239, 9.017, 19.423], [4.577, 0.327, 22.111], [8.399, 1.912, 19.496], [5.688, 9.076, 21.823], [9.617, 0.231, 19.928], [8.41, 5.577, 21.629], [6.861, 9.229, 17.654], [9.859, 5.8, 17.775], [6.282, 4.236, 13.838], [0.186, 3.762, 17.377], [0.922, 9.834, 12.552], [6.094, 1.998, 14.546], [5.222, 0.804, 16.265], [9.591, 4.396, 12.86], [1.722, 8.604, 10.826], [2.289, 4.392, 13.846], [5.57, 10.082, 10.458], [8.463, 5.605, 19.405], [2.347, 0.961, 13.155], [9.485, 8.858, 17.724], [4.447, 5.678, 18.061], [8.02, 8.402, 15.745], [1.175, 7.925, 14.323], [1.699, 9.116, 17.692], [0.302, 0.307, 17.995]]}, "structure_after_r2SCAN": {"cell_angstrom": [10.5, 10.5, 29.0], "elements": "Si Si O O Si O Si O O O O O Si O O O Si O O O O Si O O Si O O O O O Si O O O O O O Si O O Si O O O Si O O O O O O Si O Si O O O Si O Si Si O Si Si Si Si Si O Si O Si O O O O Hf O Hf O O Hf O O Hf Hf Hf O Hf Hf O Hf O O O O O O O O Hf Hf O O O Hf Hf O Hf O O O O O Hf O O Hf Hf O O O Hf O O O O O Hf O O O Hf Hf O O O O Hf Hf Hf O O O O O O Ca O Ca O O Ca Sm O Sm Ca O O Sm O O Sm", "tags": "111011001010100101001111001110011000111011100111001000000111101000000110222122221111121121111222212122212212221121122211112111211122212211212121111111111111111111", "positions_angstrom": [[0.155, 8.774, 13.494], [10.349, 3.002, 11.928], [9.728, 7.742, 9.968], [8.092, 8.083, 7.825], [0.103, 2.443, 9.074], [1.339, 2.83, 12.512], [3.524, 4.917, 7.851], [3.116, 3.634, 6.906], [3.504, 0.05, 10.969], [4.098, 6.416, 5.359], [4.604, 4.225, 11.734], [0.769, 2.7, 5.93], [4.425, 0.287, 9.572], [2.774, 8.664, 6.329], [2.64, 6.227, 7.492], [7.616, 1.625, 9.821], [5.498, 5.743, 5.991], [0.477, 3.729, 15.04], [1.29, 6.825, 5.403], [4.812, 10.078, 5.923], [4.188, 7.172, 14.448], [4.056, 5.34, 10.626], [2.086, 6.324, 19.107], [2.994, 6.288, 11.282], [6.309, 0.128, 6.117], [5.06, 5.32, 7.498], [6.709, 8.369, 13.964], [7.326, -0.721, 19.424], [3.396, 4.519, 9.385], [6.863, 2.955, 7.56], [2.055, 2.389, 6.886], [5.034, 1.751, 9.187], [5.296, 0.546, 12.881], [10.346, 6.828, 7.744], [1.585, 2.335, 8.444], [8.13, 5.674, 8.838], [8.71, 5.42, 14.903], [8.853, 0.853, 10.57], [7.193, 4.639, 11.162], [6.619, 6.899, 5.935], [9.508, 4.053, 14.49], [10.096, 0.944, 9.506], [7.46, 7.327, 10.872], [3.594, 10.123, 8.358], [2.75, 7.057, 6.098], [0.001, 3.414, 10.356], [5.424, 6.049, 9.979], [8.463, 9.843, 10.978], [6.418, 1.572, 5.358], [9.166, 7.465, 5.503], [9.35, 1.672, 11.896], [3.431, 10.082, 6.752], [10.021, 4.987, 5.993], [7.791, 7.989, 6.218], [2.642, 0.963, 6.388], [6.151, 4.342, 5.384], [6.517, 0.387, 7.702], [5.432, 7.554, 13.483], [9.431, 7.98, 12.623], [4.983, 9.991, 11.77], [6.075, 4.583, 12.377], [9.66, 3.036, 7.913], [7.042, 5.904, 10.146], [9.029, 7.041, 8.664], [10.364, 6.546, 6.133], [6.956, 3.012, 5.927], [6.589, 1.735, 8.588], [8.534, 3.008, 5.531], [9.867, 3.431, 6.338], [5.924, 6.095, 12.943], [8.756, 8.258, 11.18], [7.341, 9.453, 5.665], [6.247, 6.398, 23.331], [8.64, 8.147, 21.323], [3.44, -0.602, 23.278], [5.74, 6.583, 17.891], [5.918, 1.148, 21.52], [10.057, -0.606, 21.809], [6.247, -0.602, 23.331], [3.39, 8.149, 21.321], [0.659, 6.476, 17.695], [9.638, 2.72, 19.651], [1.867, 5.967, 15.962], [3.654, 0.852, 15.88], [6.902, 4.299, 15.482], [7.391, 8.147, 22.908], [2.014, 1.096, 17.111], [5.58, 2.889, 17.886], [4.805, 6.398, 21.804], [4.517, 8.2, 17.631], [3.158, 8.251, 19.17], [9.955, 9.2, 14.863], [4.696, 8.466, 12.266], [5.918, 4.647, 21.519], [3.389, 1.149, 21.322], [0.998, -0.605, 23.334], [3.389, 4.651, 21.322], [2.731, 9.826, 14.983], [8.688, 2.899, 23.283], [5.87, -0.52, 17.994], [2.143, 4.645, 22.909], [6.247, 2.899, 23.332], [0.668, 8.146, 21.521], [4.558, -0.65, 19.641], [7.392, 4.647, 22.909], [2.143, 1.146, 22.909], [8.479, 2.963, 15.104], [7.392, 1.147, 22.909], [0.997, 2.896, 23.337], [3.438, 2.898, 23.277], [7.231, 6.506, 19.189], [4.541, 6.48, 19.676], [8.639, 1.149, 21.324], [2.582, 7.787, 15.373], [7.139, 4.123, 17.527], [3.439, 6.398, 23.28], [10.055, 6.396, 21.809], [4.806, 2.899, 21.805], [6.854, 1.432, 18.34], [5.536, 2.783, 15.887], [2.079, 3.065, 18.981], [3.254, 4.688, 19.281], [0.667, 4.646, 21.522], [4.582, 2.965, 19.705], [2.028, -0.532, 19.229], [9.925, 6.58, 19.619], [0.667, 1.146, 21.524], [2.928, 1.195, 19.216], [4.361, 1.172, 17.826], [9.505, 1.053, 17.426], [0.999, 6.396, 23.334], [2.144, 8.145, 22.908], [10.055, 2.895, 21.81], [6.376, 6.15, 15.942], [8.688, 6.398, 23.284], [8.689, -0.604, 23.282], [3.124, 2.266, 14.6], [8.492, 8.133, 19.129], [4.807, -0.601, 21.806], [8.644, 0.967, 19.198], [5.918, 8.149, 21.518], [9.848, -0.697, 19.54], [8.639, 4.65, 21.324], [7.085, 8.339, 17.394], [10.196, 4.835, 17.485], [6.418, 3.596, 13.559], [0.435, 2.787, 17.267], [0.896, 9.771, 12.484], [6.717, 1.194, 14.482], [5.528, -0.015, 16.004], [9.608, 4.091, 12.87], [2.231, 8.231, 11.441], [2.361, 4.273, 14.135], [5.672, 9.949, 10.264], [8.684, 4.696, 19.079], [2.389, 0.898, 12.903], [9.685, 7.875, 17.38], [4.533, 4.783, 17.725], [8.176, 7.659, 15.481], [1.317, 7.633, 13.778], [1.959, 8.18, 17.297], [0.457, -0.578, 17.332]]}, "notes_on_the_results": {"known_limit": "Where our DFT code holds a lanthanide's 4f shell in the core, it uses pslibrary's PAW files with an added f projector. That projector was set by agreement with VASP, so a repeat in VASP isn't wholly independent. "}, "run_times": ["melt and quench of 2 cells with the learned potential PET-MAD, 64 runs (162 atoms): 2,143 to 5,808 s each on 4 vCPUs (AMD EPYC, Intel Xeon).", "r²SCAN relaxation in our DFT code, 128 runs (162 atoms): 126 to 911 s each on 16 vCPUs (AMD EPYC, Intel Xeon).", "HSE06 single point in our DFT code, 4 runs (162 atoms): 661 to 1,191 s each on 16 vCPUs (AMD EPYC, Intel Xeon)."]}